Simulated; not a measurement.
{"formula": "HfNI", "space_group": "Pmmn", "property": "band gap", "method": {"name": "HSE06, without phonons or spin–orbit coupling, but for the values that name the coupling", "program": "dft", "known_error": "In our tests on 150 semiconductors to which it gave 1 to 4 eV, HSE06 missed the measured gap by 0.3 eV on average, and was up to about 1 eV too narrow in ionic ones."}, "notes": ["The change that spin–orbit coupling makes to the gap is from HSE06 made self-consistent with it.", "In our tests on 16 gaps under 4 eV, HSE06 with the coupling was 0.2 eV narrower than measured on average, and it can be 1 eV narrower in an ionic crystal."], "caution": "The crystal's structure or ground state is in some doubt; see the notes after the results.", "structure": {"origin_choice": 2, "cell": {"a": 3.699, "b": 4.093, "c": 9.407}, "sites": [["Hf", "2a", 0.25, 0.25, 0.0886], ["N", "2b", 0.25, 0.75, 0.0273], ["I", "2b", 0.25, 0.75, 0.6688]], "relaxed_in": "r²SCAN+rVV10", "starting_structure": "a calculated one from the Open Quantum Materials Database"}, "values": {"band_gap_eV": 2.62, "gap_type": "direct", "valence_top_at": "Γ", "conduction_bottom_at": "Γ", "least_direct_gap_eV": 2.62, "band_gap_with_spin_orbit_eV": 2.51, "least_direct_gap_with_spin_orbit_eV": 2.51}, "ground_state": {"method": "r²SCAN+rVV10", "program": "dft", "energy_above_hull_meV_per_atom": 0, "band_gap_eV": 2.06, "band_gap_with_spin_orbit_eV": 1.96, "magnetic_order": "none"}, "notes_on_the_results": {"notes": ["The remaining notes are on the crystal's structure and ground state.", "Learned potentials relaxed some other structures of this formula and put them higher, and DFT didn't calculate them, so one may still be lower."]}, "run_times": {"this_property": ["HSE06 single point with band energies (6 atoms, 64 k-points, bands at 1 k-point): 20 s on 16 vCPUs (Intel Xeon).", "HSE06 single point (6 atoms, 24 k-points): 5 s on 16 vCPUs (AMD EPYC).", "HSE06+SOC single point (6 atoms, 24 k-points): 73 s on 16 vCPUs (Intel Xeon).", "Together these used 26 vCPU-minutes."]}}